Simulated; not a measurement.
{"series": "Splitting the dimer of CoZ2, in the gas", "what_changes": "the ligand Z", "about": "These values are gathered from the members' own records, and the series may have further members that aren't given here. A pair of members is compared in the methods that have both. The methods disagree on it if two put it in opposite orders, each by more than any stated margin, and it's otherwise too close to tell if one is within that margin. Signs are counted likewise. A percentage is null where the mean size is within the margin. Agreement between methods doesn't show that they're right.", "quantities": [{"quantity": "the reaction's enthalpy at 298 K, in kJ/mol", "methods_and_checks": ["Single points, in Gaussian bases, on PBE0-D3(BJ) structures, with shared vibrational and spin–orbit terms. CCSD(T) is in a triple-zeta basis, with MP2's correction to quadruple zeta. A member may never have been made. The check that follows covers only the members that are marked as within it. On 20 measured enthalpies of splitting dimers (halides of Li, Na, K, Al, Ga, In, Sn and Fe, and Al2Me6), ωB97M-V is off by a mean of 5 kJ/mol (3.1%), and passes the marks that were set beforehand."], "members": [{"member": "CoCl2 (Z = Cl)", "note": "The dimer is bridged by 2 Cl. In ωB97M-V, [CoCl2]2 is a mixture of spins (⟨S²⟩ is 3.01, against 0.00 for a pure singlet), and its energy isn't corrected for that. In ωB97M-V the septet of [CoCl2]2 is only 2 kJ/mol higher, which is too little to be sure of its spin.", "ωB97M-V": 121.9, "PBE0-D3(BJ)": 126.4, "r²SCAN-D4": 126.3, "ωB97M(2)": 124.8}, {"member": "CoBr2 (Z = Br)", "note": "The dimer is bridged by 2 Br. In ωB97M-V, [CoBr2]2 is a mixture of spins (⟨S²⟩ is 3.01, against 0.00 for a pure singlet), and its energy isn't corrected for that. In ωB97M-V the septet of [CoBr2]2 is only 2 kJ/mol higher, which is too little to be sure of its spin.", "ωB97M-V": 120.4, "PBE0-D3(BJ)": 125.9, "r²SCAN-D4": 124.7, "ωB97M(2)": 123.9}, {"member": "CoI2 (Z = I)", "note": "The dimer is bridged by 2 I. In ωB97M-V, [CoI2]2 is a mixture of spins (⟨S²⟩ is 3.01, against 0.00 for a pure singlet), and its energy isn't corrected for that. In ωB97M-V the septet of [CoI2]2 is only 3 kJ/mol higher, which is too little to be sure of its spin. CoI2 has a degenerate ground state, whose spin–orbit lowering (about 6 kJ/mol to first order) is treated only roughly, and may be missed in part or wholly. Every method shares that error.", "ωB97M-V": 131.8, "PBE0-D3(BJ)": 138.4, "r²SCAN-D4": 136.4, "ωB97M(2)": 137.0}], "agreement": {"margin": 4.0, "all methods": {"on_each_member's_sign": {"agree": 3, "disagree": 0}, "on_each_pair's_order": {"agree": 2, "disagree": 0, "too_close_to_tell": 1}}, "PBE0-D3(BJ) against ωB97M-V": {"on_each_member's_sign": {"agree": 3, "disagree": 0}, "on_each_pair's_order": {"agree": 2, "disagree": 0, "too_close_to_tell": 1}, "mean_difference": 5.53, "mean_absolute_difference_as_percent_of_the_mean_size": 4.4, "mean_absolute_difference_in_changes_between_members_as_percent_of_their_mean_size": 18.4}, "r²SCAN-D4 against ωB97M-V": {"on_each_member's_sign": {"agree": 3, "disagree": 0}, "on_each_pair's_order": {"agree": 2, "disagree": 0, "too_close_to_tell": 1}, "mean_difference": 4.43, "mean_absolute_difference_as_percent_of_the_mean_size": 3.6, "mean_absolute_difference_in_changes_between_members_as_percent_of_their_mean_size": 2.6}, "ωB97M(2) against ωB97M-V": {"on_each_member's_sign": {"agree": 3, "disagree": 0}, "on_each_pair's_order": {"agree": 2, "disagree": 0, "too_close_to_tell": 1}, "mean_difference": 3.87, "mean_absolute_difference_as_percent_of_the_mean_size": 3.1, "mean_absolute_difference_in_changes_between_members_as_percent_of_their_mean_size": 20.2}}}]}